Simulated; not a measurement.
{"film": "Mo", "face": "Mo(111)", "precursor": "MoCl4", "co_reactants": ["O2"], "about": "A calculated cycle of thermal atomic layer deposition (ALD), in growth on one face of the film itself, so it says nothing of nucleation on another material. Its values are calculated, and use a measurement only where they say so. The precursor and the process may never have been tried, and volatility wasn't calculated. * marks an adsorbed species, (g) a gas and (s) a solid. Formulas show which atoms are joined, and no multiple bonds.", "caveat": "In rev-vdW-DF2's tests of this slab with Cl, CO and an adatom, a finer k-mesh than the energies' moved an energy of adsorption by up to 0.03 eV (1.5%), a wider cell (where the site was the same) by 0.010 eV (0.6%), and more held layers by 0.06 eV (3.7%), where the percentages are of those energies' mean size.", "series": ["Thermal ALD on Mo(111) with O2, in which the metal's precursor changes", "Thermal ALD on Mo(111) from MoCl4, in which the co-reactant changes", "Thermal ALD from MoCl4 and O2, in which the film or its face changes"], "conditions": "MoCl4 at 10 Pa for 2 s, then O2 at 100 Pa for 10 s, each followed by 5 s in vacuum. Single MoCl4 units are in equilibrium with larger molecules, which are taken to land as such units with no barrier.", "method": {"slab": "The slab was cut from the crystal at rev-vdW-DF2's lattice (a = 3.149 Å), and is 9.7 Å thick, with its lowest 50% of atoms held. In rev-vdW-DF2 its surface energy is 8% above that of the lowest face that was tried, (110).", "dft": "Plane-wave PAW DFT in our DFT code. Each adsorbed fragment and each step was calculated alone on a slab about 11 to 14 Å wide. Learned potentials proposed poses and paths, and rev-vdW-DF2 gave the structures and the adsorbates' harmonic vibrations. r²SCAN+rVV10, optB88-vdW and RPBE are single points on those. optB88-vdW is close kin to rev-vdW-DF2, so their agreement shows little. RPBE has no dispersion, and can leave a molecule unbound on those structures, which acts as a false barrier to its landing, so its kinetics means little for bulky precursors.", "network": "The steps were listed by rule: the loss of each ligand, the scissions of small fragments, chosen transfers of H and of ligands, and the ways to volatile products. A step outside that list may be faster. A metal complex or silane that any of our cycles doses is taken only in the pose in which it lands, even where a step makes it on the face. Some have a form that is lower by 0.2 to about 2 eV, so such a step can be far too slow.", "rates": "Harmonic transition-state theory, on the adsorbates' own modes less a saddle's lowest, with those under 50 cm⁻¹ raised to that, and ideal gases with their full entropy. There's no tunnelling, and equivalent paths count once. Diffusion and a molecule's landing in its adsorbed state are assumed to have no barrier. An atom joins or leaves a solid, with no barrier, as a bare adatom. On a flat face a lone one usually lies well above the solid, so the last ligand may leave more easily at a real step or island. A metal atom can also do so with one of the face's O, as at a kink, and in a further run with one halogen. Either can give etching, which may or may not be real. Where DFT's layers of a compound film's own elements, or of Al or Zn, gather into islands, atoms also pass straight between those and the solids, which can speed etching as well as growth, though a step's values are a lone adatom's. Other atoms first have to leave theirs.", "simulation": "Our own mean-field rate equations, with 15 sites a nm² and nothing fitted to measurements, ran from the clean face for up to 100 cycles. Residues can go on building up for thousands, so even a growth that isn't marked as still changing may later fall, or stop. By-products never return, one with a metal, Si or B but no C or H leaves no faster than its vapour pressure in that functional allows (where it isn't also a reactant, and the calculated solids and 100 Pa of O2 can make it up; RPBE's is often many powers of ten above the others', and can give false etching), and the face keeps its structure. In a cycle, residues stay on top and block the face, and a solid that their chemical potentials favour is only noted. The precursor was also run by itself, on the steps that all its cycles on this face share, and once more with its metal's carbides, nitrides, oxides and phosphides free to grow and one atomic layer of the film within reach. Any carbon of its own can also become graphite, with no barrier, in a third such run, and in no other. In those three its own O, and its N except on a nitride, are crowded as its other fragments are. No other solid has a surface of its own, so the model can miss the growth of an oxide that ends a real window. The cycles ended sooner only where they repeated exactly, or were very slow to integrate. Any others are marked as still changing if their deposit varied by over 5% plus 0.005 atoms a nm² in the last 30, unless they swing. A swing's mean can depend on the time steps. Bare foreign adatoms that are under 1e-20 a site name no solid, unless the face also holds islands of them, or bare carbon chains.", "crowding": "A fragment's binding weakens as in DFT's layers of it, or of one with the same two or more atoms other than H, and steeply beyond the densest, which a small cell can make too sharp for a large ligand. Any other, and NH3, is raised by the layer's spreading pressure times its van der Waals footprint, and if it's volatile by at most its binding. Any attraction in DFT's layers is left out, unless single atoms gather into islands. A gas with a calculated vapour pressure counts as volatile above 1e-4 Pa, a sharp switch that can itself start or stop the growth. Only this cycle's own layers lend their curves, so another cycle on this face may crowd the same fragment differently. A molecule that may lie on top of the layer takes almost no room, so one that evaporates slowly can pile up past a layer. A metal complex's saddle is raised as its reactants are, and any other by the mean of its two sides. There are no hydrogen bonds between unlike species, so NH3 and H2O are hindered too much. In 5678 of our rev-vdW-DF2 calculations of a fragment or a saddle in a layer of another, made after this rule was chosen, the mean rise was 0.52 eV, and 0.80 eV by this rule, whose mean error was 0.50 eV (77% of the rises' mean size). 40% of those layers were of O, CO, Cl or F, and 75% on pure metals. A full layer can jam, since a step's products need their whole size in it, which can give a false lack of growth. Growth can be very sensitive to those sizes: making one residue 7% smaller cut one cycle's a hundredfold, and giving fragments that differ only in H their own sizes, in place of one, moved some onsets by over 200 K, in several functionals alike. The model also assumes that H crowds only H, that bare metal atoms crowd only each other, that a co-reactant's own O, N, halogen, Si, B, Al or Zn species crowd only each other (but for O beside a halide or oxide precursor), and that all the rest crowd each other. In DFT's layers those groups do crowd each other. The assumption stands in for a real layer's defects and for reactions on top of it, so the groups' amounts can add up to more than a real face holds. One further run has a single group. Here an adsorbed metal atom with two or more O and nothing else is crowded as those O are, since by its footprint it would take the place of a layer of O. DFT's few cells of such oxides among O crowd them less than that, so their escape may be underestimated."}, "checks_against_measurements": ["This model missed our pass mark against published processes (70% of each outcome right, and temperatures within 50 K, better than guessing their median and 75% in order). So did an earlier version, whose cases guided its changes. It ran at its own doses, on flat faces, and is fitted to no case, but wasn't built blind to any. Growth counted, self-limited or not, at any temperature that the paper tried, unless one foreign solid stayed favoured. The figures are rev-vdW-DF2's. Its new cases are too few for a pass. Of 6 processes that grew the metal, it grew it in 3, but all of those are just old cases with one more dose. In 6 that grew an oxide or a nitride, it grew no metal, but nothing else either. For 7 precursors, its temperatures of decomposition were a mean 219 K from the published ones (42% of the absolute temperature; +162 K with its sign), or 120 K (23%; +40 K) if their carbon can become graphite, against 85 K for guessing their median. Many of the published ones are only upper bounds, and one is disputed. On the old cases, which are no test of the changes, it grew the metal in 19 of the 24 that did (RPBE in 4, and rev-vdW-DF2 in 2 if every adsorbate crowds every other), and wrongly in 3 of the 11 that didn't. It was off by 78 K (16%; +58 K) in 18 lowest reported temperatures of growth, against 47 K for guessing, and by 267 K (50%; +255 K) in 8 of decomposition, or 126 K (24%; +37 K) with graphite, against 86 K. Temperatures outside 50 to 650 °C count as those ends, and without graphite 9 of the 15 precursors didn't decompose below 650 °C. Most of the processes that grew the metal burn the ligands of Ru, Rh or Ir, and none confirms the model's growth from a chloride, or of a silicide or an aluminide.", "The model also missed our pass mark on published processes for Co, Cu, Ni, Pt, W and four nitrides, with no silicide or aluminide among them. They were listed beforehand, but the model was then changed after runs on closely related cycles, and a few weren't calculated. In rev-vdW-DF2 it grew the metal in 13 of 15 that did (7 if every adsorbate crowds every other, and 4 in RPBE), though two of those were only a Cu precursor's own decomposition. The count stayed at 13 until more of nitrogen's steps were added, which made it 14, but that came after these results had been seen, so the gain is no test. It grew the metal in just 2 of 12 more that had been set aside as poorer tests. It grew a conducting nitride in 2 of 10 that did, and only from 450 °C. Of 28 that gave an oxide, another nitride or nothing, it wrongly grew the conductor in 11 (4 with that crowding), and nothing in 14. With O₂ or O₃ as the only co-reactant, all 12 processes of Co, Cu, Ni and W really gave oxides, but it gave the metal in 7. It was off by a mean 122 K (23% of the absolute temperature; +89 K with its sign) in 11 lowest reported temperatures of growth, most of all on the nitrides, against 79 K for guessing their median. In 11 temperatures of decomposition, many only bounds and none on Cu or Ni, it was off by 264 K (51%; +264 K), or 135 K (26%; +84 K) with graphite, against 66 K. Those figures count as 650 °C the 2 that didn't grow below that, and the 7 that didn't decompose (1 with graphite).", "Against the tabulated enthalpies of 26 whole reactions of 12 precursors (halides, carbonyls and RuO₄), for each molecule of precursor, the mean absolute error was 1.57 eV (47% of the mean size) in rev-vdW-DF2, 1.59 (47%) in r²SCAN+rVV10, 1.94 (57%) in optB88-vdW and 1.76 (52%) in RPBE. Every one was too far uphill in every method, so the methods' spread doesn't show this error. VASP repeated three of them in all but RPBE, and was a further 0.05 to 0.36 eV uphill (2% to 13% of the error). In rev-vdW-DF2, 93 differences between them of over 0.3 eV (5.1 on average) were 15% off, and 95% had the right sign. So rev-vdW-DF2 missed our pass mark (0.5 eV and 15%). For 3 that burn two precursors' ligands, the mean absolute error was 5.53 eV (8.9% of the mean size) in rev-vdW-DF2, 4.46 (7.1%) in r²SCAN+rVV10, 5.67 (9.1%) in optB88-vdW and 4.88 (7.8%) in RPBE. So rev-vdW-DF2 missed our pass mark (the same).", "Against 15 barriers of small molecules on Ru, Rh, Ir and NiAl, derived from measurements (three are those of functionals that match molecular beams, one of them RPBE), the mean absolute error was 0.41 eV (46% of the mean size) in rev-vdW-DF2, 0.50 (55%) in r²SCAN+rVV10, 0.35 (39%) in optB88-vdW and 0.16 (18%) in RPBE. On average rev-vdW-DF2 put the 7 from the gas 0.56 eV (77%) too low, the 5 splittings on the surface 0.29 eV (31%) too low and the 3 recombinations 0.28 eV (22%) too high. In rev-vdW-DF2, 29 differences between them of over 0.2 eV (0.87 on average) were 58% off, and 86% had the right sign. So rev-vdW-DF2 missed our pass mark (0.2 eV and 25%, with differences under 50% off and 85% right in sign). RPBE met it. Trends between faces are barely tested. No measured case had a halogen, a precursor or a large ligand, or was on Mo or a silicide.", "Against 9 binding energies of H, O and small molecules on Ru, Rh and Ir, derived from measurements, the mean absolute error was 0.33 eV (29% of the mean size) in rev-vdW-DF2, 0.49 (43%) in r²SCAN+rVV10, 0.33 (29%) in optB88-vdW and 0.29 (25%) in RPBE. In rev-vdW-DF2, all of them were too strong. RPBE's error is mostly that of NH₃ and two alkanes, which it binds too weakly or not at all. In rev-vdW-DF2, 7 differences between them of over 0.2 eV (0.61 on average) were 25% off, and 100% had the right sign. So rev-vdW-DF2 missed our pass mark (0.2 eV and 25%, with differences under 50% off and 85% right in sign). Trends between faces are barely tested. No measured case had a halogen, a precursor or a large ligand, or was on Mo or a compound."], "this_network": {"fragments": 18, "steps": {"with a saddle": 15, "with no saddle on their lowest proposed path": 1, "with an estimated top": 1, "dropped, since a fragment of theirs falls apart by itself": 4}, "layers": 2}, "how_steps_are_given": "Each functional's list is the reaction energy and the barrier (electronic, in eV), and log10 of the rate constant per second at 200, 300 and 400 °C. All are for the bare face, and count from reactants that lie apart, so crowding changes them. A rate is the constant times each reactant's coverage, and a landing's is for one site at its dose's pressure. The bonds and the prefactor are rev-vdW-DF2's, and the prefactor goes with the electronic barrier at 300 °C. The lists of fastest steps rank only scissions, chosen transfers and desorption, and not additions or most other reverse steps, which may be faster.", "cycle": {"simulation": "rev-vdW-DF2's at 400 °C", "outcome": "no growth of Mo, with solid MoO2 favoured", "route": "A closed route for one unit of film, which doesn't run at any useful rate. It's pieced together from the commonest steps in any of that simulation's cycles, with a preference for taking up a co-reactant and for ordinary by-products. On balance this route takes up no O2.", "net": {"reaction": "MoCl4(g) → Mo(s) + 2 Cl2(g)", "electronic energy, and free energy at 200, 300 and 400 °C with each gas at 1 bar, in eV": {"rev-vdW-DF2": [3.91, 3.43, 3.34, 3.25], "r²SCAN+rVV10": [4.68, 4.2, 4.11, 4.02], "optB88-vdW": [4.15, 3.67, 3.58, 3.48], "RPBE": [4.31, 3.83, 3.74, 3.65]}, "agreement": "The functionals agree on the sign at 300 °C, where they differ by up to 0.77 eV, or 21% of its mean size.", "by_other_methods": {"about": "Enthalpy at 298 K, partly from measurement. The gases and the solid's free atoms are in each method, in Gaussians, with rev-vdW-DF2's vibrations. The atoms condense by their elements' measured enthalpies of sublimation (CRC Handbook, 2000), and a compound forms from its elements in rev-vdW-DF2. It has no spin–orbit coupling, whose lowering of a heavy atom would put deposition further downhill. No rate or simulation uses it. Against the tabulated enthalpies of 12 reductions of gaseous halides and oxides by H₂, the mean absolute error was 0.46 eV (20% of the mean size) in ωB97M-V, 0.55 (23%) in ωB97M(2) and 0.35 (15%) in CCSD(T). So ωB97M-V missed our pass mark (0.5 eV and 15%). On the 26 reactions by which the slabs' methods were checked, the mean absolute error was 0.72 eV (21% of the mean size) in ωB97M-V, 0.85 (25%) in ωB97M(2) and 0.32 (9.4%) in CCSD(T). On the 3 that burn ligands, the mean absolute error was 1.68 eV (2.7% of the mean size) in ωB97M-V, 1.68 (2.7%) in ωB97M(2) and 0.32 (2.1%) in CCSD(T) (on the 1 that gave a value). No scored case had Rh or Ir.", "enthalpy_at_25_°C_eV": {"CCSD(T)": 3.3, "ωB97M-V": 3.29, "ωB97M(2)": 3.64}}}, "doses": [{"dose": "MoCl4", "sum": "MoCl4(g) → Mo(s) + 2 Cl2(g)", "steps": [{"step": "MoCl4(g) → MoCl4*", "rev-vdW-DF2": [-5.66, 0.0, 3.7, 3.7, 3.6], "r²SCAN+rVV10": [-5.83, 0.0, 3.7, 3.7, 3.6], "optB88-vdW": [-5.66, 0.0, 3.7, 3.7, 3.6], "RPBE": [-3.8, 0.0, 3.7, 3.7, 3.6]}, {"step": "MoCl4* → MoCl2* + 2 Cl*, with no saddle by assumption", "note": "Many starts of MoCl4* fell apart as they relaxed on the learned potential PET-MAD, so the simulation lets it split and rejoin with no saddle, beside any path that has one. DFT didn't test that.", "reaction_energy_eV": {"rev-vdW-DF2": -2.3, "r²SCAN+rVV10": -2.51, "optB88-vdW": -2.18, "RPBE": -2.43}}, {"step": "MoCl2* → MoCl* + Cl*", "rev-vdW-DF2": [-0.03, 0.23, 10.2, 10.7, 11.0], "r²SCAN+rVV10": [-0.07, 0.24, 10.1, 10.6, 10.9], "optB88-vdW": [-0.03, 0.24, 10.2, 10.6, 10.9], "RPBE": [0.03, 0.34, 9.1, 9.7, 10.2], "bonds_at_the_saddle": "Mo–Cl 3.09 Å", "log10_prefactor": 12.7}, {"step": "MoCl* → Mo* + Cl*", "rev-vdW-DF2": [0.15, 0.39, 8.5, 9.2, 9.7], "r²SCAN+rVV10": [0.15, 0.41, 8.2, 9.0, 9.5], "optB88-vdW": [0.14, 0.39, 8.5, 9.2, 9.7], "RPBE": [0.24, 0.52, 7.1, 8.1, 8.7], "bonds_at_the_saddle": "Mo–Cl 3.20 Å", "log10_prefactor": 12.6}, {"step": "2 Cl* → Cl2(g)", "times": "2", "note": "No minimum was found for Cl2*, whose pieces stand for it.", "rev-vdW-DF2": [5.98, 5.98, -48.2, -37.3, -29.6], "r²SCAN+rVV10": [6.59, 6.59, -54.7, -42.6, -34.2], "optB88-vdW": [6.04, 6.04, -48.9, -37.8, -30.1], "RPBE": [5.21, 5.21, -40.1, -30.6, -23.9], "log10_prefactor": 15.3}, {"step": "Mo* → Mo(s)", "reaction_energy_eV": {"rev-vdW-DF2": -0.21, "r²SCAN+rVV10": -0.24, "optB88-vdW": -0.19, "RPBE": -0.17}}]}]}, "competing_reactions": {"fastest_steps_of_each_reactant_and_ligand": {"MoCl4*": [{"step": "MoCl4* → MoCl2* + 2 Cl*, with no saddle by assumption", "values": "as above"}, {"step": "MoCl4* → MoCl3* + Cl*", "note": "In DFT further bonds parted beyond its top.", "rev-vdW-DF2": [-2.11, 0.07, 11.5, 11.7, 11.7], "r²SCAN+rVV10": [-2.27, 0.06, 11.6, 11.7, 11.8], "optB88-vdW": [-2.0, 0.1, 11.2, 11.4, 11.5], "RPBE": [-2.28, 0.11, 11.1, 11.3, 11.4], "bonds_at_the_saddle": "Mo–Cl 2.63 Å", "log10_prefactor": 12.3}, {"step": "MoCl4* → MoCl4(g)", "rev-vdW-DF2": [5.66, 5.66, -41.3, -31.0, -23.8], "r²SCAN+rVV10": [5.83, 5.83, -43.1, -32.5, -25.1], "optB88-vdW": [5.66, 5.66, -41.3, -31.0, -23.8], "RPBE": [3.8, 3.8, -21.5, -14.7, -9.9], "log10_prefactor": 18.7}]}, "the_precursor_alone": {"about": "One dose and purge of the precursor on the clean face at 400 °C, in rev-vdW-DF2's simulation.", "gases_given_off_less_taken_up_per_nm2": {"MoCl4(g)": -2.5}, "left_on_each_nm2": {"MoCl3*": 3.1, "Mo*": 0.97, "Cl*": 0.58}, "one_of_its_routes": "1/3 Mo(s) + MoCl4(g) → 4/3 MoCl3*", "steps": [{"step": "MoCl4(g) → MoCl4*", "values": "as above"}, {"step": "MoCl4* → MoCl2* + 2 Cl*, with no saddle by assumption", "values": "as above"}, {"step": "MoCl2* + Cl* → MoCl3*", "times": "4/3", "rev-vdW-DF2": [0.18, 0.43, 7.7, 8.5, 9.1], "r²SCAN+rVV10": [0.24, 0.51, 6.8, 7.8, 8.4], "optB88-vdW": [0.18, 0.4, 8.1, 8.8, 9.3], "RPBE": [0.14, 0.32, 8.9, 9.5, 9.9], "bonds_at_the_saddle": "Mo–Cl 3.53 Å", "log10_prefactor": 12.3}, {"step": "Mo(s) → Mo*", "times": "1/3", "reaction_energy_eV": {"rev-vdW-DF2": 0.21, "r²SCAN+rVV10": 0.24, "optB88-vdW": 0.19, "RPBE": 0.17}}, {"step": "Mo* + Cl* → MoCl*", "times": "1/3", "rev-vdW-DF2": [-0.15, 0.24, 9.7, 10.1, 10.4], "r²SCAN+rVV10": [-0.15, 0.26, 9.4, 9.9, 10.3], "optB88-vdW": [-0.14, 0.25, 9.5, 10.0, 10.3], "RPBE": [-0.24, 0.27, 9.3, 9.8, 10.2], "bonds_at_the_saddle": "Mo–Cl 3.20 Å", "log10_prefactor": 12.2}, {"step": "MoCl* + Cl* → MoCl2*", "times": "1/3", "rev-vdW-DF2": [0.03, 0.26, 9.4, 9.9, 10.3], "r²SCAN+rVV10": [0.07, 0.3, 9.0, 9.5, 9.9], "optB88-vdW": [0.03, 0.27, 9.3, 9.8, 10.2], "RPBE": [-0.03, 0.3, 9.0, 9.5, 9.9], "bonds_at_the_saddle": "Mo–Cl 3.09 Å", "log10_prefactor": 12.2}]}, "by_thermodynamics": {"about": "Each reactant's most favourable overall reaction by itself or with the film, whatever its rate, among the calculated solids and this network's gases, by rev-vdW-DF2's free energy at 300 °C.", "MoCl4": {"reaction": "Mo(s) + MoCl4(g) → 2 MoCl2(s)", "electronic energy, and free energy at 200, 300 and 400 °C with each gas at 1 bar, in eV": {"rev-vdW-DF2": [-2.56, -1.34, -1.11, -0.87], "r²SCAN+rVV10": [-2.52, -1.3, -1.07, -0.83], "optB88-vdW": [-2.7, -1.48, -1.25, -1.01], "RPBE": [-1.09, 0.12, 0.36, 0.59]}, "agreement": "The functionals disagree on the sign at 300 °C, where they differ by up to 1.61 eV, or 170% of its mean size."}, "O2": {"reaction": "Mo(s) + O2(g) → MoO2(s)", "electronic energy, and free energy at 200, 300 and 400 °C with each gas at 1 bar, in eV": {"rev-vdW-DF2": [-6.27, -5.32, -5.13, -4.94], "r²SCAN+rVV10": [-6.48, -5.53, -5.34, -5.15], "optB88-vdW": [-6.56, -5.61, -5.42, -5.23], "RPBE": [-5.19, -4.23, -4.04, -3.86]}, "agreement": "The functionals agree on the sign at 300 °C, where they differ by up to 1.38 eV, or 28% of its mean size."}}, "decomposition_in_the_gas": {"method": "Single points in Gaussian bases in our DFT code, on PBE0-D3(BJ) structures, for the single steps that a search with the learned potential OrbMol-v2 found likeliest. Saddles have transition-state theory's rates, and bonds that break without one a ceiling, from rejoining at every collision. The rates are for 10 Pa of the vapour in 100 Pa of N2, and are forward ones alone, so less is lost where the products rejoin. Surfaces, chains and routes of several steps aren't counted, and can be far faster. Against 5 measured rates of silanes' and aluminium alkyls' eliminations at high pressure, the rates were off by a mean factor of 18.1 in ωB97M-V, 19.8 in PBE0-D3(BJ) and 86.0 in r²SCAN-D4. As free-energy barriers, in ωB97M-V, 8 differences between them of over 0.2 eV (0.68 on average) were 29% off, and 100% had the right sign. So ωB97M-V missed our pass mark (tenfold, with differences under 50% off and 85% right in sign). No transition metal's rate was checked, nor the slowing at low pressure. These rates aren't in the simulation.", "MoCl4": {"fastest_at_400_°C": "MoCl4 → MoCl3 + Cl", "log10 of a ceiling on the calculated channels' forward rate per second at 200, 300 and 400 °C": {"ωB97M-V": [-19.1, -13.3, -9.4], "PBE0-D3(BJ)": [-20.2, -14.2, -10.2], "r²SCAN-D4": [-22.6, -16.1, -11.7], "ωB97M(2)": [-20.0, -14.1, -10.0], "CCSD(T)": [-18.8, -13.1, -9.2]}}, "O2": {"fastest_at_400_°C": "O2 → 2 O", "log10 of a ceiling on the calculated channels' forward rate per second at 200, 300 and 400 °C": {"ωB97M-V": [-48.3, -38.7, -32.0], "PBE0-D3(BJ)": [-49.1, -39.4, -32.5], "r²SCAN-D4": [-51.4, -41.2, -34.1], "ωB97M(2)": [-47.9, -38.4, -31.7], "CCSD(T)": [-45.8, -36.6, -30.2]}}}}, "simulated_growth": {"about": "Simulated every 25 °C. Growth is the metal's atoms a nm² in the last cycle, and counts from 0.15. It's unlimited, as in chemical vapour deposition, if it's over 30 or if a dose of the precursor by itself still deposits over a quarter as much after 200 to 1,900 s of it, on the shared steps, which lack any traps or routes that this cycle's add. That deposit may then still be changing, by tenfold or more. What one reactant deposits otherwise is named at about that share, and etching is a net loss of the metal. Such rates assume an endless supply of gas. Self-limited growth needn't be saturated, since the cycle may clear the residues that stop a reactant by itself. A window is where growth is self-limited, the metal's share of the deposit is within 9 at.% of the film's, the precursor doesn't go on depositing with its residues, and no foreign solid is named. One is named only if it's favoured at the end of every dose (in unlimited growth, of the precursor's), among the elements and the incomplete set of compounds, nearly all binary, that were calculated. The face also has to hold over one atom a nm² of each of its foreign elements, even if only in whole ligands, so a solid may be favoured within a window too. Of several, the one that gains most for each of its atoms is named, though another may be more stable. All four functionals put every checked deposition from a halide, a carbonyl or RuO4 too far uphill, by about half of its enthalpy's mean size, so a lack of growth, or etching, may be false even where they agree.", "doubt": "MoO3 leaves as fast as its vapour pressure in the model allows at 650 °C in rev-vdW-DF2; 350 °C in RPBE. That rate is an upper bound, and the pressure can be several powers of ten off, so any etching, onset or end of growth there is unsure. Up to 400 °C the film is etched as MoO3 in only some functionals (350 °C in RPBE), so that may be their error. At 350 °C that gas's vapour pressure is about 1e-16 Pa in rev-vdW-DF2, 1e-20 Pa in r²SCAN+rVV10, 1e-17 Pa in optB88-vdW and 1e-5 Pa in RPBE. Near or below the simulated amounts of O*, DFT's layers rebuild the face or react, so their saturation is unsure, and a real face may go on reacting.", "rev-vdW-DF2": {"outcomes": {"50 to 625 °C": "no growth of Mo, with solid MoO2 favoured", "650 °C": "etching"}, "°C": [100, 150, 200, 250, 300, 350, 400], "Mo in a cycle": [0, 0, 0, 0, 0, 0, 0], "Mo from the precursor alone": [0, 0, 0, -0.037, 0, 0, 0], "at_400_°C_where_the_cycles_give_no_growth": {"left_on_each_nm2": {"O*": 24, "Mo*": 0.97}}}, "r²SCAN+rVV10": {"outcomes": {"50 to 650 °C": "no growth of Mo, with solid MoO2 favoured"}, "°C": [100, 150, 200, 250, 300, 350, 400], "Mo in a cycle": [0, 0, 0, 0, 0, 0, 0], "Mo from the precursor alone": [0, 0, 0, -0.0061, -0.23, -0.005, -0.021], "at_400_°C_where_the_cycles_give_no_growth": {"left_on_each_nm2": {"O*": 24, "Mo*": 0.56}}}, "optB88-vdW": {"outcomes": {"50 to 650 °C": "no growth of Mo, with solid MoO2 favoured"}, "°C": [100, 150, 200, 250, 300, 350, 400], "Mo in a cycle": [0, 0, 0, 0, 0, 0, 0], "Mo from the precursor alone": [0, 0, 0, -0.079, -0.026, 0, -0.013], "at_400_°C_where_the_cycles_give_no_growth": {"left_on_each_nm2": {"O*": 24, "Mo*": 1.2}}}, "RPBE": {"outcomes": {"50 to 325 °C": "no growth of Mo, with solid Mo4O11 favoured", "350 °C": "etching, with solid Mo4O11 favoured", "375 to 500 °C": "no growth of Mo, with solid Mo4O11 favoured", "525 to 650 °C": "etching"}, "°C": [100, 150, 200, 250, 300, 350, 400], "Mo in a cycle": [0, 0, 0, 0, 0, -3.3, 0], "Mo from the precursor alone": [0, -0.092, 0, 0, -0.077, -0.53, -2.3], "at_400_°C_where_the_cycles_give_no_growth": {"left_on_each_nm2": {"O*": 24, "Mo*": 1.9}}}, "rev-vdW-DF2, if every adsorbate crowds every other": {"50 to 625 °C": "no growth of Mo, with solid MoO2 favoured", "650 °C": "etching"}, "rev-vdW-DF2, if a metal atom can join or leave the film with one halogen, as at a kink": {"50 to 225 °C": "no growth of Mo, with solid MoO2 favoured", "250 to 300 °C": "etching, with solid MoCl2 favoured", "325 to 625 °C": "no growth of Mo, with solid MoO2 favoured", "650 °C": "etching"}}, "one_simulated_cycle": {"about": "Cycle 3 of rev-vdW-DF2's simulation at 400 °C, on each nm². Only the largest amounts are given.", "doses": [{"dose": "MoCl4", "gases_given_off_less_taken_up": {"O2(g)": 0.0051}, "left_after_its_purge": {"O*": 24, "Mo*": 0.97}}, {"dose": "O2", "gases_given_off_less_taken_up": {"O2(g)": -0.0051}, "left_after_its_purge": {"O*": 24, "Mo*": 0.97}}]}, "simulated_window_up_to_400_°C": {"rev-vdW-DF2": "none", "r²SCAN+rVV10": "none", "optB88-vdW": "none", "RPBE": "none", "agreement": "No functional has one.", "rev-vdW-DF2, if every adsorbate crowds every other": "none", "rev-vdW-DF2, if a metal atom can join or leave the film with one halogen, as at a kink": "none"}}